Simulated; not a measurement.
{"formula": "Ba3SnP3", "space_group": "P2_1/c", "property": "point defect", "of": {"defect": "Sn vacancy"}, "method": {"name": "HSE06 supercell at one k-point, with the atoms held where r²SCAN+rVV10 left them after a search in PBEsol, and corrected for its size", "program": "VASP 6.6.1, with our DFT code for the band gap and the permittivities, and pydefect 0.10.1 for the correction"}, "notes": ["Charges from +2 to −4 were calculated, in a supercell of 56 atoms whose images lie 9.5 Å apart. There, at one mean-value k-point, away from Γ, VASP relaxed 26 defect structures with PBEsol, and then, with r²SCAN+rVV10, the best at each charge that the defect held. A relaxation stops, often at its first step in the second functional, once it is predicted to gain under 4 meV more in the first or 8 meV in the second, and that gain is counted. One that runs out of steps may have up to 50 meV left. The size correction (after Kumagai and Oba) uses a static permittivity of 21 to 28 by axis.", "Only the nearest neighbours are listed, so longer bonds may be left out."], "caution": "Some of these results are doubtful; see the notes after them.", "structure": {"cell": {"a": 8.819, "b": 12.697, "c": 8.625, "beta": 114.23}, "sites": [["Ba", "4e", 0.0001, 0.1648, 0.0088], ["Ba", "4e", 0.2321, 0.5696, 0.2016], ["Ba", "4e", 0.4396, 0.2053, 0.821], ["Sn", "4e", 0.3354, 0.5062, 0.8616], ["P", "4e", 0.1664, 0.1322, 0.433], ["P", "4e", 0.2574, 0.6972, 0.8749], ["P", "4e", 0.3407, 0.0314, 0.0806]], "relaxed_in": "r²SCAN+rVV10", "starting_structure": "a calculated one from the Materials Project"}, "values": {"host_band_gap_eV": 1.38, "stable_charges": null, "transition_levels": [{"charges": "+2/0", "above_valence_band_eV": null, "below_conduction_band_eV": null}, {"charges": "0/-4", "above_valence_band_eV": null, "below_conduction_band_eV": null}]}, "ground_state": {"method": "r²SCAN+rVV10", "program": "our DFT code", "energy_above_hull_meV_per_atom": 0, "magnetic_order": "none"}, "notes_on_the_results": {"notes": ["VASP then ran HSE06 on five of the defect's structures and on the perfect cell, with the atoms held. Those are the states that were stable in r²SCAN or might become so, and the hybrid hasn't tested any other charge. The valence-band top is the perfect cell's highest level, moved by r²SCAN's step from its k-point to the true top, and the gap of 1.4 eV is HSE06's by our DFT code. These values leave out spin–orbit coupling, which hardly changes the ground state's gap.", "As the Fermi level rises through the gap, the defect's charge seems to go from +2 to 0, then −4. (+2/0) isn't settled: at a charge of +1, its electron might trap itself in so polar a crystal, and no distortion that would trap it was calculated. Whatever that state's energy, the charges +2 and 0 cross 0.71 eV above the valence-band top and 0.67 eV below the conduction-band bottom. The charge of 0 may not be stable at all, since the state at a charge of +1 may lie lower. (0/−4) isn't settled: at a charge of −1, its hole might trap itself in so polar a crystal, and no distortion that would trap it was calculated. The charge of 0 may not be stable at all, since the state at a charge of −1 may lie lower.", "Counting from the valence-band top, the study from r²SCAN+rVV10's energies, in the same gap, has (+2/0) unsettled at 0.67 eV; (0/−3) unsettled at 0.80 eV; (−3/−4) at 0.88 eV.", "At a charge of 0, one P atom nearby moves 2.6 Å, into the empty site, and then has 2 P at 2.18 to 2.24 Å. At a charge of +2, one P atom nearby moves 2.4 Å, into the empty site, and then has 2 P at 2.21 Å. At a charge of −4, its 3 nearest P (at first 2.49 to 2.54 Å away) move about 0.25 Å outwards, and its nearest Sn (at first 2.91 Å away) moves about 0.25 Å inwards.", "These further numbers aren't settled. By HSE06's own states, at +2, 0, −2, −3 and −4, (0/−4) lies 0.51 eV below the conduction-band bottom.", "The study in r²SCAN has these doubts, which the hybrid hasn't tested. Two or more of the vacancy's holes can bond the anions around it in many ways, and the search began from few of those. In our tests on cations' vacancies a wider one lowered some states by over 1 eV, and changed the stable charges of 25 of 38, mostly by adding a positive one low in the gap. So at the charges that hold that many holes the energy may be too high, and a stable charge or a level may be missing or wrong.", "The remaining notes are on the crystal's structure and ground state.", "At its size, the gap in r²SCAN+rVV10 is typically 20 to 40% too narrow, by our tests, and can be under half the real one."], "on_the_method": {"known_error": "This sort of defect wasn't checked systematically, but donors' levels deeper than 0.1 eV were 0.3 eV from measured ones on average, and anion vacancies' 0.5 eV."}}, "run_times": {"this_property": ["Our DFT code, r²SCAN single point (28 atoms, 12 k-points): 24 s on 4 vCPUs (AMD EPYC).", "Our DFT code, r²SCAN single point (28 atoms, 48 k-points): 22 s on 16 vCPUs (AMD EPYC).", "Our DFT code, r²SCAN single point with band energies, 3 runs (28 atoms, 12 k-points): from 11 s (bands at 10 k-points) to 31 s (bands at 49 k-points) on 16 vCPUs (AMD EPYC), summing to 57 s.", "Our DFT code, HSE06 single point with band energies (28 atoms, 10 k-points, bands at 6 k-points): 6.3 min on 32 vCPUs (AMD EPYC).", "Our DFT code, r²SCAN single point with band energies (28 atoms, 24 k-points, bands at 4 k-points): 14 s on 16 vCPUs (AMD EPYC).", "Our DFT code, r²SCAN DFPT Γ-point phonons, permittivity and Born charges with their ground state (28 atoms, 32 k-points, further k-points of its own for the field's response): 6.4 min on 16 vCPUs (AMD EPYC).", "pydefect, finite-size charge corrections, 33 runs: 2 to 3 s each on 4 vCPUs (AMD EPYC), summing to 70 s.", "Its runs, timed or not, include those on the perfect crystal, and the semilocal search for the defect's structures."]}}